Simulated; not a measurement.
{"formula": "Y2Au3Ga6", "space_group": "P-62m", "property": "Mössbauer parameters", "of": {"nucleus": "197Au"}, "method": {"name": "r²SCAN", "program": "dft", "known_error": "Those of linear gold(I) were 11 to 38% too small, and those of square-planar gold(III) up to 1.9 mm/s off, most of all where the measured one is near zero."}, "notes": ["Spin–orbit coupling is left out, which can move the gradients at and beside Au. In our tests it moved some heavy elements' by next to nothing, and Bi's in Bi₂Se₃ by over half.", "The line was fitted to shifts from −1.47 to +2.45 mm/s, so one outside that range may be further off."], "values": {"sites": {"Au": {"isomer_shift_mm_per_s": null, "quadrupole_splitting_mm_per_s": 0.8, "Vzz_1e21_V_per_m2": 7.03, "asymmetry": 0.65, "Vzz_axis": "at right angles to c"}}}, "structure": {"cell": {"a": 7.691, "c": 4.215}, "sites": [["Y", "2c", "1/3", "2/3", 0], ["Au", "3g", 0.3724, 0, 0.5], ["Ga", "3f", 0.1909, 0, 0], ["Ga", "3g", 0.6961, 0, 0.5]], "relaxed_in": "r²SCAN", "starting_structure": "a calculated one from the Alexandria database"}, "ground_state": {"method": "r²SCAN", "program": "dft", "energy_above_hull_meV_per_atom": 20, "magnetic_order": "none"}, "notes_on_the_results": {"notes": ["The parameters are for atoms at rest. Velocities are for the γ ray of 77.3 keV. The splitting has the sign of eQVzz, for the ground level's tabulated quadrupole moment Q of +547 mb (Stone, IAEA, INDC(NDS)-0833, 2021).", "At Au the isomer shift comes out as +4.37 mm/s.", "By Löwdin's projections in the DFT code, Au's d orbitals hold 9.51 electrons, and dxy + dx²−y² − (dxz + dyz)/2 − dz² is −0.04, with z along the axis of Vzz. These counts move charge from anions to cations, so they compare only between sites with like neighbours, and to about 0.03 electron. A positive imbalance makes Vzz more positive, but uneven p orbitals, which aren't counted, often outweigh it.", "The isomer shift is against a source in Pt, from the density at the nucleus by a straight line that is fitted to the measured shifts of 12 sites. It misses those by nearly a fifth of their range, so the shift isn't given as a value."]}, "run_times": {"this_property": ["r²SCAN single point with electric field gradients (11 atoms, 1,215 k-points): 80 s on 4 vCPUs (Intel Xeon).", "r²SCAN single point with electric field gradients on a coarser k-mesh as a check (11 atoms, 588 k-points): 28 s on 4 vCPUs (Intel Xeon).", "r²SCAN single point (11 atoms, 588 k-points): 46 s on 4 vCPUs (AMD EPYC).", "Together these used 10 vCPU-minutes."]}}